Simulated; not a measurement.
{"formula": "Ni6Pt12Cu", "space_group": "R-3", "property": "Bader charges", "method": {"name": "r²SCAN, with Bader's analysis of the density", "program": "our DFT code", "known_error": "In our tests on over 100 crystals, our DFT code's and VASP's mean charges of an element differed by 0.01 e in the median, and by about 0.3 e at most, in perchlorates, where our DFT code's match a calculation with all the electrons."}, "notes": ["Sites are numbered by element in the order of the structure's list, and are given only where an element's atoms differ by 0.05 e or more.", "A Bader charge is not an oxidation state: in a salt it's usually smaller, and in an alloy it also counts how the atoms share the space.", "Our own script averages the atoms' charges, and gives any maximum of the density on a bond between two like atoms of a non-metal or metalloid to those atoms.", "Electrons between the atoms, as in an electride, count as an atom's unless the density has a maximum there.", "The values leave out spin–orbit coupling.", "The remaining notes are on the crystal's structure and ground state.", "r²SCAN can give a metal moments that are too large, or that the real one lacks, and can choose the wrong order."], "values": {"mean_charges_e": {"Ni": 0.46, "Pt": -0.27, "Cu": 0.46}, "charges_of_unlike_sites_e": {"Pt1": -0.24, "Pt2": -0.3}, "mean_basin_volumes_Å3": {"Ni": 10.1, "Pt": 16.1, "Cu": 9.9}}, "structure": {"cell": {"a": 11.723, "c": 6.638}, "sites": [["Ni", "18f", 0.0352, 0.2824, 0.3328], ["Pt", "18f", 0.0129, 0.141, 0.6656], ["Pt", "18f", 0.067, 0.5617, 0.6691], ["Cu", "3a", 0, 0, 0]], "relaxed_in": "r²SCAN", "starting_structure": "a calculated one from the Alexandria database"}, "ground_state": {"method": "r²SCAN", "program": "our DFT code", "energy_above_hull_meV_per_atom": 44, "magnetic_order": "ferromagnetic"}, "run_times": {"this_property": ["Our DFT code, r²SCAN single point with Bader charges (19 atoms, 432 k-points, spin-polarised): 6.1 min on 16 vCPUs (Intel Xeon)."]}}